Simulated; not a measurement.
{"fragment": "CH3C", "formula": "C2H3", "face": "C49-TiSi₂(021)", "about": "Part of a network of reactions for the thermal atomic layer deposition of TiSi2 on itself. The slab was cut from the crystal at rev-vdW-DF2's lattice (a = 3.537, b = 13.585, c = 3.572 Å), and is 8.6 Å thick, with its lowest 56% of atoms held and Si outermost. In rev-vdW-DF2 it had the lowest surface energy, by only 0.1%, of 34 endings of 9 low-index faces that aren't polar, each in its smallest cell, at chemical potentials midway between those of the film's equilibria with its two neighbouring solids. In rev-vdW-DF2's tests of this slab with Cl, CO and an adatom, a finer k-mesh than the energies' moved an energy of adsorption by up to 0.010 eV (0.7%), a wider cell (where the site was the same) by 0.01 eV (0.8%), and more held layers by 0.04 eV (3.3%), where the percentages are of those energies' mean size. By rev-vdW-DF2's static energies this ending would take up more Si even at the film's Si-poor limit, so a lone fragment here binds to a face that would probably be partly covered. The solid TiSi2 of a cycle's reactions is the usual form, against which this one's static energy is -0.015 eV an atom in rev-vdW-DF2. The film is taken to be this form of the crystal, though it may grow in another, or be amorphous.", "method": "Plane-wave PAW DFT. rev-vdW-DF2 made the structures and vibrations, from starts that learned potentials proposed, and r²SCAN+rVV10, optB88-vdW and RPBE are single points on those structures. optB88-vdW is close kin to rev-vdW-DF2, so their agreement shows little, and RPBE has no dispersion, so it binds large fragments too weakly. A star marks what is adsorbed. Each fragment is alone in its cell on a clean face, where a film that grows is crowded and rough. Energies are electronic, with no zero-point energy unless they say so. The slab is Ti30Si60, with its lowest 50 atoms held, in a cell of 1.36 nm² by 25 Å, with a dipole correction. Its k-mesh is 2×2 shifted for structures and 3×3 for energies, which are extrapolated from a Gaussian smearing of 0.2 eV. Each energy had a search for lower electronic states. rev-vdW-DF2's also tested for a magnet, and the other methods have spin only where it found one. Free molecules and solids were relaxed in rev-vdW-DF2 too, in cells and meshes of their own, and each method has one cutoff for them and the slab. Atoms count as bonded within 1.22 times the sum of their covalent radii plus 0.1 Å, and hollows of different stacking aren't told apart. Wavenumbers are with the slab held still, so by the reduced mass the stretch of a bond to one of its atoms is too low, by up to about half where that atom is much the lighter.", "search": "The learned potential PET-MAD relaxed 40 starts, which were made by docking it at random sites. It then tried 16 changes to the lowest. Another learned potential relaxed 96 more starts. DFT relaxed 3 of the proposed structures.", "known_errors": ["Against 9 binding energies of H, O and small molecules on Ru, Rh and Ir, derived from measurements, the mean absolute error was 0.33 eV (29% of the mean size) in rev-vdW-DF2, 0.49 (43%) in r²SCAN+rVV10, 0.33 (29%) in optB88-vdW and 0.29 (25%) in RPBE. In rev-vdW-DF2, all of them were too strong. RPBE's error is mostly that of NH₃ and two alkanes, which it binds too weakly or not at all. In rev-vdW-DF2, 7 differences between them of over 0.2 eV (0.61 on average) were 25% off, and 100% had the right sign. So rev-vdW-DF2 missed our pass mark (0.2 eV and 25%, with differences under 50% off and 85% right in sign). Trends between faces are barely tested. No measured case had a halogen, a precursor or a large ligand, or was on Mo or a compound.", "A random 75 early fragments were searched again, about three times as hard and from another seed. In rev-vdW-DF2 that found a state over 0.1 eV lower (3% of a mean formation energy) in 6 of them, by at most 0.8 eV. The larger ones among them had had about 50 to 65 starts on PET-MAD, where later ones have 112."], "first_starts_that_became_something_else_on_PET-MAD": {"CH2C* + H*": 1}, "formation_energy_eV": {"reaction": "2 CH4(g) → CH3C* + 2.5 H2(g)", "rev-vdW-DF2": 1.42, "r²SCAN+rVV10": 1.53, "optB88-vdW": 1.41, "RPBE": 2.07, "range": "0.66 eV, 41% of their mean size (0.12 eV without RPBE)", "signs": "agree"}, "in_rev-vdW-DF2": {"bonded": "C to 2 Si and 2 Ti", "bonds_to_the_slab_Å": {"C1–Si(s)": [1.85, 1.89], "C1–Ti(s)": [2.43, 2.52]}, "own_bonds_Å": {"C1–C2": 1.55, "C2–H3": 1.1, "C2–H4": 1.1, "C2–H5": 1.1}, "bader_charge_e": -1.73, "bader_charges_e": {"C1": -1.79, "C2": 0.03, "H3": -0.0, "H4": 0.02, "H5": 0.01}, "work_function_eV": {"clean": 4.95, "with_it": 4.71}, "d_band_centre_of_the_bonded_atoms_when_clean_eV": 1.01, "largest_move_of_a_slab_atom_Å": 0.11, "wavenumbers_cm-1": "61 86 194 295 313 673 941 990 1038 1353 1424 1432 2912 2973 2989", "poses_and_their_eV_above_it_on_the_structures_mesh": [["C to 2 Si and 2 Ti", 0.0], ["C to 2 Si and 2 Ti", 0.13]], "structure_Å": "C1 0.00 0.00 0.45; C2 0.13 0.07 1.99; H3 -0.23 -0.85 2.48; H4 -0.46 0.91 2.40; H5 1.18 0.21 2.30; Ti(s) 1.12 -1.32 -1.26; Ti(s) -1.55 1.00 -1.26; Si(s) 1.03 1.30 -0.38; Si(s) -1.25 -1.35 0.03"}, "run_times": ["a search for a fragment's poses with the learned potential PET-MAD (95 atoms): 371 s on 16 vCPUs (Intel Xeon).", "relaxations with a learned potential, and not DFT (95 atoms): 13 s on one shared H100.", "rev-vdW-DF2 relaxation of a slab, 4 runs (90 to 95 atoms): 52 to 677 s each on 16 vCPUs (Intel Xeon).", "rev-vdW-DF2 single point on a slab, with a search for lower electronic states, 3 runs (90 to 95 atoms): 31 to 283 s each on 16 vCPUs (AMD EPYC, Intel Xeon).", "r²SCAN+rVV10 single point on a slab, with a search for lower electronic states, 2 runs (90 to 95 atoms): 119 to 474 s each on 16 vCPUs (AMD EPYC, Intel Xeon).", "optB88-vdW single point on a slab, with a search for lower electronic states, 2 runs (90 to 95 atoms): 33 to 101 s each on 16 vCPUs (AMD EPYC, Intel Xeon).", "RPBE single point on a slab, with a search for lower electronic states, 2 runs (90 to 95 atoms): 34 to 44 s each on 16 vCPUs (AMD EPYC).", "rev-vdW-DF2 force constants of an adsorbate by finite differences in the DFT code (95 atoms): 992 s on 16 vCPUs (Intel Xeon)."]}